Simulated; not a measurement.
{"formula": "RbB3H8", "space_group": "Cmcm", "property": "spin–orbit splittings at the band edges", "method": {"name": "r²SCAN with spin–orbit coupling", "program": "dft", "known_error": "In our tests on 11 semiconductors with no atom heavier than tellurium, r²SCAN's split-off energies were typically 5% under the measured ones (in Carrier and Wei, arXiv:cond-mat/0403409), while its gaps are usually too narrow, and its spin splittings have had only one test against measurement (Sakano et al., arXiv:1205.3005)."}, "notes": ["The bands, and so the gap, were made self-consistent with spin–orbit coupling, with no atom moved.", "The crystal has an inversion, which with time reversal keeps every level twofold, so no band's spins are split.", "Coordinates of k are in the reciprocal axes of the conventional cell.", "The remaining notes are on the crystal's structure and ground state.", "The gap in r²SCAN is typically 20 to 30% too narrow, by our tests."], "values": {"r²SCAN_gap_without_the_coupling_eV": 6.29, "r²SCAN_gap_with_the_coupling_eV": 6.29, "valence_top_at": "zone-boundary point k = (0, 1, 0)", "conduction_bottom_at": "zone-boundary point k = (0, 1, 0)", "valence_spin_splitting_meV": 0, "valence_spin_splitting_coefficient_α_eV_Å": 0, "conduction_spin_splitting_meV": 0, "conduction_spin_splitting_coefficient_α_eV_Å": 0}, "structure": {"cell": {"a": 7.184, "b": 8.253, "c": 8.417}, "sites": [["Rb", "4c", 0, 0.1746, 0.25], ["B", "4c", 0, 0.5975, 0.25], ["B", "8f", 0, 0.2175, 0.643], ["H", "8f", 0, 0.3567, 0.5812], ["H", "8g", 0.1404, 0.5182, 0.25], ["H", "16h", 0.142, 0.1575, 0.5941]], "relaxed_in": "r²SCAN", "starting_structure": "a guess, made by putting other elements into another crystal's structure, and relaxing or resizing it with learned potentials"}, "ground_state": {"method": "r²SCAN", "program": "dft", "energy_above_hull_meV_per_atom": 49, "magnetic_order": "none"}, "notes_on_the_results": {"notes": ["Without the coupling, neither edge is a threefold level that lies clear of the other bands, so no split-off energy is given.", "The remaining notes are on the crystal's structure and ground state.", "The crystal's relaxation began in space group P2_1/m with 24 atoms in the primitive cell, and ended within 0.03 Å of the higher symmetry of space group Cmcm."]}, "run_times": {"this_property": ["r²SCAN+SOC single point with band energies (24 atoms, 40 k-points, with a search for the band edges over many further k-points): 19 s on 16 vCPUs (Intel Xeon)."]}}